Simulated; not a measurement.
{"formula": "Bi5Al3Cl12", "space_group": "R-3c", "property": "phonon spectrum", "method": {"name": "harmonic phonons by finite displacements in r²SCAN+rVV10", "program": "The DFT code for the forces and phonopy 4.13 for the interpolation, with our own scripts for the force constants and sums", "known_error": "In our tests of r²SCAN on insulators without moments, the highest optical frequency at Γ, without any longitudinal shift, was typically 1.3% from the measured one (91 crystals) and the entropy at 298 K 1.2% (62), with nine in ten within about 6 and 4%, but one soft polar mode was 30% too low."}, "notes": ["The LO–TO splitting is from Born charges and ε∞ found by perturbation theory with r²SCAN.", "The optical frequencies at Γ are without the shift of the longitudinal modes.", "The sums over the modes are given whether or not the crystal survives to each temperature, and leave out anharmonicity and thermal expansion.", "An instability between the calculated wavevectors could be missed, as could a weak one to a uniform strain.", "The Debye temperature is that of a Debye spectrum with the same mean frequency, and can lie far from the usual one, which rests on the sound waves.", "A negative frequency is an imaginary one.", "The vibrations are calculated without spin–orbit coupling, which can shift them with such heavy atoms.", "The remaining notes are on the crystal's structure and ground state.", "Without spin–orbit coupling, the gap in r²SCAN+rVV10 of a compound of Pb, Bi or Po can be far wider than the real one, as it is in PbTe and Bi₂Te₃.", "With spin–orbit coupling a gap in r²SCAN+rVV10 is usually too narrow, so it needn't be nearer the real one than the gap without."], "caution": "Some of these results are doubtful; see the notes after them.", "values": {"has_imaginary_modes": false, "highest_frequency_cm-1": 520, "optical_frequencies_at_gamma_cm-1": [15, 15, 18, 18, 22, 25, 25, 25, 28, 36, 36, 37, 37, 38, 41, 49, 49, 50, 50, 50, 53, 54, 61, 61, 61, 61, 64, 64, 67, 67, 68, 68, 71, 71, 72, 72, 73, 77, 79, 79, 83, 83, 86, 88, 91, 91, 91, 92, 92, 92, 99, 99, 100, 100, 100, 111, 111, 112, 112, 112, 112, 116, 117, 117, 124, 136, 136, 142, 143, 143, 145, 146, 146, 155, 158, 160, 162, 162, 164, 164, 169, 178, 178, 181, 181, 181, 182, 183, 183, 187, 187, 188, 188, 346, 347, 347, 347, 348, 348, 461, 461, 462, 462, 466, 473, 477, 484, 488, 488, 491, 491, 497, 502, 502, 504, 504, 508], "highest_longitudinal_frequency_at_gamma_cm-1": 520, "dispersion_cm-1": {"(ζ, 0, 0)": {"ζ = 0": [0, 0, 0, 15, 15, 19, 19, 21, 25, 25, 25, 28, 36, 36, 37, 38, 40, 41, 49, 50, 50, 50, "…", 498, 502, 502, 504, 508, 514], "ζ = 3/4*": [9, 11, 12, 13, 15, 22, 22, 25, 26, 26, 29, 32, 36, 37, 38, "…", 501, 501, 503, 510, 513], "ζ = 3/2*": [9, 10, 12, 13, 14, 14, 18, 26, 26, 31, 32, 35, 39, 39, 40, "…", 501, 503, 503, 509, 512]}, "(ζ, ζ, 0)": {"ζ = 0": [0, 0, 0, 15, 15, 19, 19, 21, 25, 25, 25, 28, 36, 36, 37, 38, 40, 41, 49, 50, 50, 50, "…", 498, 502, 502, 504, 508, 514], "ζ = 1/3*": [-2, 6, 11, 14, 14, 17, 23, 25, 27, 30, 32, 36, 36, 37, 40, "…", 501, 503, 505, 509, 510], "ζ = 1/2*": [9, 10, 12, 13, 14, 14, 18, 26, 26, 31, 32, 35, 39, 39, 40, "…", 501, 503, 503, 509, 512]}, "(0, 0, ζ)": {"ζ = 0": [0, 0, 0, 15, 15, 18, 18, 21, 25, 25, 25, 28, 36, 36, 37, 37, 41, 45, 49, 49, 50, 50, 50, 53, "…", 491, 491, 502, 502, 504, 504, 508, 520], "ζ = 3/4*": [8, 8, 16, 16, 18, 18, 18, 23, 25, 25, 25, 27, 36, 36, 38, 38, 42, 43, 48, 48, 48, 50, 50, "…", 491, 491, 501, 501, 503, 503, 509, 518], "ζ = 3/2*": [13, 13, 13, 13, 23, 23, 23, 23, 25, 25, 26, 26, 37, 37, 37, 37, 44, 44, 48, 48, 48, 48, 48, 48, 63, 63, 63, 63, 64, 64, 68, 68, 68, 68, 75, 75, 75, 75, 77, 77, 79, 79, 79, 79, 79, 79, 86, 86, 86, 86, "…", 470, 470, 481, 481, 491, 491, 491, 491, 500, 500, 500, 500, 513, 513]}}, "density_of_states": {"bin_width_cm-1": 40, "percent_of_modes": [13, 22, 20, 10, 15, 0, 0, 0, 5, 0, 0, 5, 10]}, "mean_frequency_cm-1": 167, "mean_frequency_by_element_cm-1": {"Bi": 71, "Al": 361, "Cl": 159}, "debye_temperature_of_the_mean_frequency_K": 321, "widest_gap_cm-1": 153, "branch_groups": [{"branches": 58, "range_cm-1": [0, 101], "kinetic_energy_percent": {"Cl": 57, "Bi": 38}}, {"branches": 10, "range_cm-1": [110, 124], "kinetic_energy_percent": {"Cl": 61, "Bi": 39}}, {"branches": 16, "range_cm-1": [136, 169], "kinetic_energy_percent": {"Cl": 69, "Bi": 25}}, {"branches": 12, "range_cm-1": [178, 193], "kinetic_energy_percent": {"Cl": 82, "Al": 17}}, {"branches": 6, "range_cm-1": [346, 349], "kinetic_energy_percent": {"Cl": 100}}, {"branches": 18, "range_cm-1": [461, 520], "kinetic_energy_percent": {"Al": 66, "Cl": 34}}], "zero_point_energy_meV_per_atom": 31.1, "vibrational_free_energy_meV_per_atom": {"50 K": 29, "100 K": 21, "200 K": -6, "298 K": -45, "600 K": -204, "1000 K": -474}, "vibrational_entropy_J_per_K_mol_atoms": {"50 K": 9.7, "100 K": 19.6, "200 K": 32.9, "298 K": 41.7, "600 K": 58.3, "1000 K": 70.9}, "isochoric_heat_capacity_J_per_K_mol_atoms": {"50 K": 11.4, "100 K": 17.0, "200 K": 21.2, "298 K": 22.9, "600 K": 24.4, "1000 K": 24.7}, "isochoric_specific_heat_at_298_K_J_per_g_K": 0.295, "mean_on_site_force_constant_N_per_m": {"Bi": 89, "Al": 257, "Cl": 87}, "rms_displacement_along_one_axis_at_298_K_Å": null, "rms_displacement_along_one_axis_at_0_K_Å": null, "rms_displacement_by_axis_at_298_K_Å": null}, "structure": {"cell": {"a": 11.74, "c": 29.871}, "sites": [["Bi", "12c", 0, 0, 0.1711], ["Bi", "18e", 0.1606, 0, 0.25], ["Al", "18e", 0.5258, 0, 0.25], ["Cl", "36f", 0.0037, 0.4235, 0.1912], ["Cl", "36f", 0.0527, 0.216, 0.4103]], "relaxed_in": "r²SCAN+rVV10", "starting_structure": "a measured one from the Crystallography Open Database"}, "ground_state": {"method": "r²SCAN+rVV10", "program": "dft", "energy_above_hull_meV_per_atom": 16, "magnetic_order": "none"}, "notes_on_the_results": {"notes": ["The force constants are from frozen waves at Γ alone, on a superlattice that is at least 11 Å across.", "No mode is imaginary at the wavevectors that were calculated. Between them the interpolation dips to 9i cm⁻¹ in a few modes, which is probably its own error.", "No wave that doubles the cell was calculated.", "The displacements are unsettled and may be far off, and the sums at 50 to 200 K are less sure than the rest, since they rest on the longest waves, which the interpolation makes too soft.", "The dispersion's lines are in the reciprocal axes of the conventional cell, and run from Γ up to the wave that doubles the primitive cell. A point with * is interpolated, which is least sure for the lowest branches, and can make a real mode imaginary. At ζ = 0 the longitudinal modes have their shift for that direction. Here the interpolation may well make the lowest modes too soft. Only the lowest and the highest modes are listed, and … stands for the rest.", "The remaining notes are on the crystal's structure and ground state.", "The ground state's band edges weren't searched for again with spin–orbit coupling, so its gap with that may be too wide."]}, "run_times": {"this_property": ["r²SCAN+rVV10 single point, 23 runs (40 atoms, 3×3×3 k-mesh): 28 s to 2.5 min each on 16 vCPUs, summing to 26 min.", "r²SCAN DFPT permittivity and Born charges with their ground state (40 atoms, 16 k-points, further k-points of its own for the field's response): 31 s on 16 vCPUs (Intel Xeon).", "phonopy, phonon spectrum and thermal properties from given force constants (40 atoms): 18 s on 4 vCPUs (Intel Xeon).", "phonopy, phonon density of states from given force constants (40 atoms): 2 s on 4 vCPUs (Intel Xeon).", "phonopy, phonon dispersion from given force constants (40 atoms): 2 s on 4 vCPUs (Intel Xeon).", "Together these used 7.1 vCPU-hours."]}}